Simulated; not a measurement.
{"fragment": "cyclo[C(CH2CH3)(SiCl3)CHCHCHCH]", "formula": "SiC7H9Cl3", "face": "δ-Ni₂Si(100)", "about": "Part of a network of reactions for the thermal atomic layer deposition of Ni2Si on itself. The slab was cut from the crystal at rev-vdW-DF2's lattice (a = 5.016, b = 3.715, c = 7.040 Å), and is 6.9 Å thick, with its lowest 44% of atoms held and Ni outermost. In rev-vdW-DF2 it had the lowest surface energy, by only 1 to 3%, of 57 endings of 9 low-index faces that aren't polar, each in its smallest cell, at chemical potentials midway between those of the film's equilibria with its two neighbouring solids. In rev-vdW-DF2's tests of this slab with Cl, CO and an adatom, a finer k-mesh than the energies' moved an energy of adsorption by up to 0.007 eV (0.5%), a wider cell (where the site was the same) by 0.009 eV (0.7%), and more held layers by 0.07 eV (5.0%), where the percentages are of those energies' mean size. The film is taken to be this form of the crystal, though it may grow in another, or be amorphous.", "method": "Plane-wave PAW DFT. rev-vdW-DF2 made the structures and vibrations, from starts that learned potentials proposed, and r²SCAN+rVV10, optB88-vdW and RPBE are single points on those structures. optB88-vdW is close kin to rev-vdW-DF2, so their agreement shows little, and RPBE has no dispersion, so it binds large fragments too weakly. A star marks what is adsorbed. Each fragment is alone in its cell on a clean face, where a film that grows is crowded and rough. Energies are electronic, with no zero-point energy unless they say so. The slab is Ni72Si36, with its lowest 48 atoms held, in a cell of 1.57 nm² by 25 Å, with a dipole correction. Its k-mesh is 2×2 shifted for structures and 2×2 shifted for energies, which are extrapolated from a Gaussian smearing of 0.2 eV. Each energy had a search for lower electronic states. rev-vdW-DF2's also tested for a magnet, and the other methods have spin only where it found one. Free molecules and solids were relaxed in rev-vdW-DF2 too, in cells and meshes of their own, and each method has one cutoff for them and the slab. Atoms count as bonded within 1.22 times the sum of their covalent radii plus 0.1 Å, and hollows of different stacking aren't told apart. Wavenumbers are with the slab held still, so by the reduced mass the stretch of a bond to one of its atoms is too low, by up to about half where that atom is much the lighter.", "search": "The learned potential PET-MAD relaxed 112 starts, which were made by bringing the free molecule down onto the face, so a form that lies behind a barrier isn't among them. It then tried 96 changes to the lowest. Another learned potential relaxed 144 more starts. DFT relaxed 4 of the proposed structures.", "known_errors": ["Against 9 binding energies of H, O and small molecules on Ru, Rh and Ir, derived from measurements, the mean absolute error was 0.33 eV (29% of the mean size) in rev-vdW-DF2, 0.49 (43%) in r²SCAN+rVV10, 0.33 (29%) in optB88-vdW and 0.29 (25%) in RPBE. In rev-vdW-DF2, all of them were too strong. RPBE's error is mostly that of NH₃ and two alkanes, which it binds too weakly or not at all. In rev-vdW-DF2, 7 differences between them of over 0.2 eV (0.61 on average) were 25% off, and 100% had the right sign. So rev-vdW-DF2 missed our pass mark (0.2 eV and 25%, with differences under 50% off and 85% right in sign). Trends between faces are barely tested. No measured case had a halogen, a precursor or a large ligand, or was on Mo or a compound.", "A random 75 early fragments were searched again, about three times as hard and from another seed. In rev-vdW-DF2 that found a state over 0.1 eV lower (3% of a mean formation energy) in 6 of them, by at most 0.8 eV. The larger ones among them had had about 50 to 65 starts on PET-MAD, where later ones have 112."], "adsorption_energy_eV": {"reaction": "cyclo[C(CH2CH3)(SiCl3)CHCHCHCH](g) → cyclo[C(CH2CH3)(SiCl3)CHCHCHCH]*", "rev-vdW-DF2": -2.03, "r²SCAN+rVV10": -2.29, "optB88-vdW": -1.99, "RPBE": -0.39, "range": "1.90 eV, 113% of their mean size (0.30 eV without RPBE)", "signs": "agree"}, "formation_energy_eV": {"reaction": "7 CH4(g) + SiH4(g) + 3 HCl(g) → cyclo[C(CH2CH3)(SiCl3)CHCHCHCH]* + 13 H2(g)", "rev-vdW-DF2": 2.62, "r²SCAN+rVV10": 3.17, "optB88-vdW": 2.52, "RPBE": 5.81, "range": "3.29 eV, 93% of their mean size (0.65 eV without RPBE)", "signs": "agree"}, "desorption": {"about": "Whole, by detailed balance with an ideal gas, assuming that every collision sticks with no barrier, on 15 sites a nm². It may react sooner. The adsorbate's atoms vibrate harmonically on a rigid slab, with imaginary modes and those under 50 cm⁻¹ raised to that, which understates the entropy of what is loosely bound.", "°C": [200, 300, 400], "rev-vdW-DF2_zero_point_change_on_adsorbing_eV": 0.0, "free_energy_of_adsorption_at_10_Pa_eV": {"rev-vdW-DF2": [-0.51, -0.2, 0.11], "r²SCAN+rVV10": [-0.78, -0.46, -0.15], "optB88-vdW": [-0.47, -0.16, 0.15]}, "log10_rate_constant_per_s": {"rev-vdW-DF2": [-1.7, 2.0, 4.5], "r²SCAN+rVV10": [-4.5, -0.4, 2.5], "optB88-vdW": [-1.3, 2.3, 4.8], "range": [3.2, 2.7, 2.3]}, "unbound_at_this_structure_or_too_weakly_bound_for_a_rate_in": ["RPBE"]}, "in_rev-vdW-DF2": {"bonded": "C to 1 Ni (×4)", "bonds_to_the_slab_Å": {"C13–Ni(s)": [2.08], "C15–Ni(s)": [2.14], "C17–Ni(s)": [2.13], "C19–Ni(s)": [2.08]}, "own_bonds_Å": {"C1–C5": 1.53, "C5–C8": 1.53, "C8–Si9": 1.94, "Si9–Cl10": 2.06, "Si9–Cl11": 2.06, "Si9–Cl12": 2.06, "C8–C13": 1.52, "C13–C15": 1.42, "C15–C17": 1.48, "C8–C19": 1.52, "C17–C19": 1.42}, "bader_charge_e": -0.24, "bader_charges_e": {"C1": 0.01, "C5": 0.04, "C8": -0.57, "Si9": 2.73, "Cl10": -0.73, "Cl11": -0.73, "Cl12": -0.73, "C13": -0.14, "C15": -0.11, "C17": -0.11, "C19": -0.14}, "work_function_eV": {"clean": 4.96, "with_it": 4.89}, "d_band_centre_of_the_bonded_atoms_when_clean_eV": -1.34, "largest_move_of_a_slab_atom_Å": 0.39, "wavenumbers_cm-1": "26 29 35 66 88 89 102 132 146 155 190 197 222 239 246 292 322 395 401 406 511 551 560 578 587 704 742 754 760 780 799 873 889 948 959 987 1043 1049 1074 1112 1146 1229 1253 1301 1307 1338 1367 1383 1410 1437 1442 2921 2932 2958 2990 3017 3058 3067 3077 3085", "poses_and_their_eV_above_it_on_the_structures_mesh": [["C to 1 Ni (×4)", 0.0], ["C to 1 Ni (×4)", 0.03], ["C to 1 Ni (×4)", 0.35], ["Cl to 1 Ni; C to 1 Ni (×4)", 0.58]], "structure_Å": "C1 0.00 0.00 2.74; H2 -0.07 -0.12 3.83; H3 -0.57 -0.82 2.28; H4 1.05 -0.14 2.45; C5 -0.55 1.34 2.25; H6 -0.63 1.30 1.15; H7 -1.57 1.49 2.62; C8 0.28 2.59 2.55; Si9 0.41 2.83 4.47; Cl10 -1.46 2.60 5.30; Cl11 1.11 4.68 5.01; Cl12 1.69 1.48 5.35; C13 1.74 2.67 2.11; H14 2.48 1.99 2.53; C15 2.03 4.01 1.78; H16 2.99 4.50 1.93; C17 0.77 4.79 1.77; H18 0.77 5.87 1.94; C19 -0.30 3.93 2.11; H20 -1.25 4.28 2.53; Ni(s) 2.33 2.69 0.12; Ni(s) -0.53 4.49 0.12"}, "run_times": ["a search for a fragment's poses with the learned potential PET-MAD (128 atoms): 1,245 s on 16 vCPUs (AMD EPYC).", "relaxations with a learned potential, and not DFT (128 atoms): 21 s on one shared H100.", "rev-vdW-DF2 relaxation of a slab, 5 runs (108 to 128 atoms): 70 to 401 s each on 16 vCPUs (AMD EPYC, Intel Xeon).", "rev-vdW-DF2 single point on a slab, with a search for lower electronic states, 3 runs (108 to 128 atoms): 65 to 739 s each on 16 vCPUs (AMD EPYC).", "r²SCAN+rVV10 single point on a slab, with a search for lower electronic states, 2 runs (108 to 128 atoms): 243 to 272 s each on 16 vCPUs (AMD EPYC).", "optB88-vdW single point on a slab, with a search for lower electronic states, 2 runs (108 to 128 atoms): 73 to 76 s each on 16 vCPUs (AMD EPYC).", "RPBE single point on a slab, with a search for lower electronic states, 2 runs (108 to 128 atoms): 60 to 70 s each on 16 vCPUs (AMD EPYC).", "rev-vdW-DF2 force constants of an adsorbate by finite differences in the DFT code, 4 runs (128 atoms): 963 to 5,719 s each on 16 vCPUs (AMD EPYC, Intel Xeon)."]}